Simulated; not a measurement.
{"formula": "NaPbScF6", "space_group": "P-31c", "property": "refractive index and optical absorption", "method": {"name": "r²SCAN with spin–orbit coupling, by independent particles, with the shift that would give HSE06's gap without the coupling, and without excitons, local fields or phonons", "program": "dft", "known_error": "In our tests it missed 15 measured gaps of compounds of Tl, Pb or Bi by 0.4 eV on average, mostly too low, and eight refractive indices were 4% too high."}, "notes": ["Each transition is smeared by 0.1 eV, which limits how well an onset is placed.", "In our tests on five halides of Tl or Pb, HSE06's gap with the coupling was 0.4 to 1.0 eV narrower than the measured one.", "The remaining notes are on the crystal's structure and ground state.", "The gap of a halide in r²SCAN is typically 25 to 35% too narrow, by our tests.", "With spin–orbit coupling a gap in r²SCAN is usually too narrow, so it needn't be nearer the real one than the gap without."], "values": {"refractive_index_at_long_wavelengths": 1.57, "electronic_permittivity": 2.46, "refractive_index_at_589_nm": 1.59, "refractive_index_at_589_nm_by_polarisation": {"across c": 1.59, "along c": 1.58}, "birefringence_at_long_wavelengths": 0.006, "birefringence_at_589_nm": 0.005, "abbe_number": 43, "onset_of_direct_absorption_at_1_per_μm_eV": 6.1, "onset_above_band_gap_eV": 0.0, "onset_of_direct_absorption_at_10_per_μm_eV": 6.32, "direct_absorption_at_589_nm_per_μm": 0, "efficiency_of_an_ideal_solar_cell_0.5_μm_thick_by_direct_absorption_percent": 0.0}, "structure": {"cell": {"a": 5.669, "c": 10.182}, "sites": [["Na", "2c", "1/3", "2/3", 0.25], ["Pb", "2b", 0, 0, 0], ["Sc", "2d", "2/3", "1/3", 0.25], ["F", "12i", 0.0333, 0.3732, 0.64]], "relaxed_in": "r²SCAN", "starting_structure": "a calculated one from the Alexandria database"}, "ground_state": {"method": "r²SCAN", "program": "dft", "energy_above_hull_meV_per_atom": 24, "magnetic_order": "none"}, "notes_on_the_results": {"notes": ["Every transition is moved up by 0.96 eV, which without the coupling would make the least direct gap 6.67 eV, as in HSE06. The coupling narrows r²SCAN's least direct gap by 0.56 eV, to 5.14 eV, which the shift makes 6.10 eV. It narrows r²SCAN's band gap by 0.56 eV, and the same change turns the 6.67 eV in HSE06 into 6.10 eV.", "The polarisations' onsets lie close together: their spread, from where one reaches 1 per μm to where all do, is 0.05 eV.", "Up to 13 eV, the mean ε₂, smoothed by 0.1 eV, has peaks of 3.2 at 6.6 eV, 3.8 at 8.3 eV, 3.3 at 9.4 eV and 1.8 at 12.3 eV.", "Without the coupling, by the same functional and shift, absorption would reach 1 per μm at 6.70 eV, which is 0.03 eV above its band gap of 6.67 eV; the spread between polarisations would be 0.29 eV; the index at 589 nm would be 1.57; the Abbe number would be 47.6; a film's efficiency would be 0.0%."]}, "run_times": {"this_property": ["r²SCAN single point (18 atoms, 48 k-points): 10 s on 4 vCPUs (Intel Xeon).", "HSE06 single point with band energies (18 atoms, 32 k-points, bands at 1 k-point): 19 s on 16 vCPUs (Intel Xeon).", "r²SCAN+SOC single point with band energies (18 atoms, 48 k-points, with a search for the band edges over many further k-points): 7 s on 16 vCPUs (AMD EPYC).", "r²SCAN+SOC single point with independent-particle optics (18 atoms, 75 k-points, 4,800-point k-mesh for the optics, 298 bands): 17 min on 16 vCPUs (Intel Xeon).", "r²SCAN single point with independent-particle optics (18 atoms, 75 k-points, 4,800-point k-mesh for the optics, 149 bands): 51 s on 16 vCPUs (AMD EPYC).", "r²SCAN single point with independent-particle optics (18 atoms, 75 k-points, 149 bands, k·p interpolation between the k-points): 71 s on 4 vCPUs (Intel Xeon).", "Together these used 5.0 vCPU-hours."]}}